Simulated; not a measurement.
{"formula": "Hf2MoRu5B2", "space_group": "P4/mbm", "property": "electric field gradients and quadrupole couplings", "method": {"name": "r²SCAN", "program": "dft", "known_error": "In our tests on 74 crystals, 83 quadrupole couplings of various elements lay typically 10% from the measured ones, and within 25% four times in five, though small ones can be far off."}, "notes": ["The gradients are for atoms at rest. Vzz is the tensor's principal value of largest size. A coupling is the size of eQVzz/h, for the isotope's tabulated quadrupole moment Q (Stone, IAEA, INDC(NDS)-0833, 2021). A site's number counts its element's sites in the structure's order.", "Spin–orbit coupling is left out, which can move the gradients at and beside Hf. In our tests it moved some heavy elements' by next to nothing, and Bi's in Bi₂Se₃ by over half."], "caution": "Some of these results are doubtful; see the notes after them.", "structure": {"cell": {"a": 9.38, "c": 3.061}, "sites": [["Hf", "4g", 0.176, 0.676, 0], ["Mo", "2a", 0, 0, 0], ["Ru", "2c", 0, 0.5, 0.5], ["Ru", "8j", 0.0708, 0.2162, 0.5], ["B", "4g", 0.3787, 0.8787, 0]], "relaxed_in": "r²SCAN", "starting_structure": "a calculated one from the Alexandria database"}, "values": {"sites": {"Hf": {"Vzz_1e21_V_per_m2": -5.2, "asymmetry": 0.57, "isotope": "177Hf", "quadrupole_coupling_size_MHz": 424, "highest_NQR_line_MHz": 87.7}, "Mo": {"Vzz_1e21_V_per_m2": -0.81, "asymmetry": 0.0, "isotope": "95Mo", "quadrupole_coupling_size_MHz": 0.429, "highest_NQR_line_MHz": 0.129}, "Ru1": {"Vzz_1e21_V_per_m2": 8.57, "asymmetry": 0.54, "isotope": "101Ru", "quadrupole_coupling_size_MHz": 95.4, "highest_NQR_line_MHz": 27.2}, "Ru2": {"Vzz_1e21_V_per_m2": 4.57, "asymmetry": 0.81, "isotope": "101Ru", "quadrupole_coupling_size_MHz": 50.8, "highest_NQR_line_MHz": 13.9}, "B": {"Vzz_1e21_V_per_m2": -0.07, "asymmetry": 0.45, "Vzz_axis": "along c", "isotope": "11B", "quadrupole_coupling_size_MHz": 0.07, "highest_NQR_line_MHz": 0.036}}}, "ground_state": {"method": "r²SCAN", "program": "dft", "energy_above_hull_meV_per_atom": 0, "magnetic_order": "none"}, "notes_on_the_results": {"notes": ["By Löwdin's projections, B's p orbital along the axis of Vzz holds 0.84 electrons, and the two across it 0.89 each on average. These counts move charge from anions to cations, so they compare only between sites with like neighbours, and to about 0.03 electron. In our tests an imbalance of under 0.2 electron followed the gradient poorly.", "At Hf, Mo, Ru1 and Ru2, a coarser mesh of k-points may change the gradient by up to a quarter, or by 0.04 × 10²¹ V/m² where it is small.", "Where the asymmetry is near 1, Vzz's sign and axis say little."]}, "run_times": {"this_property": ["r²SCAN single point with electric field gradients, 2 runs (20 atoms): 42 s (324 k-points) and 45 s (700 k-points) on 16 vCPUs (Intel Xeon).", "r²SCAN single point (20 atoms, 324 k-points): 34 s on 16 vCPUs (Intel Xeon).", "Together these used 32 vCPU-minutes."]}}